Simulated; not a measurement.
{"reaction": "ZrMe(OMe)3 → ZrMe(OMe)2 + OMe", "what": "Loss of OMe from trimethoxo(methyl)zirconium as a radical, in the gas", "ligands": {"Me": "methyl", "OMe": "methoxo"}, "about": "Each species is calculated as one uncharged molecule in vacuum, in its lowest form found, whatever its form in a real solid, liquid or vapour. Molecules are chosen to fill series, and some have never been made.", "series": ["Loss of OMe from MMe(OMe)3 as a radical, in the gas", "Loss of X from ZrMeX3 as a radical, in the gas", "Loss of OMe from Zr(OMe)3Z as a radical, in the gas"], "method": {"program": "The DFT code, in Gaussian basis sets, with all electrons and scalar relativity (X2C).", "structures": "Shapes, conformers and spins were searched with the learned potential OrbMol-v2. The lowest few of each spin were then relaxed in PBE0-D3(BJ), which also gave the harmonic vibrations. That used x2c-TZVPPall on C and H, and the energies' basis on other atoms.", "energies": "Single points on those structures, each with a search for lower electronic states, in x2c-TZVPPall (quadruple zeta from K on) with added diffuse functions, and with no counterpoise correction. Open shells are unrestricted, and so is a singlet where that lowers it. Each species has the spin that is lowest in ωB97M-V, which is the main method. ωB97M(2) is a double hybrid. Its second-order term can fail badly for a partly filled d shell, above all in the first row.", "CCSD(T)": "On restricted Hartree–Fock orbitals, in x2c-TZVPPall, plus MP2's change on going to x2c-QZVPPall with added diffuse functions. Hf to Hg instead have cc-pwCVTZ-PP and cc-pwCVQZ-PP, with core potentials. The valence is correlated, with any shells just under it, and the rest is frozen. It isn't extrapolated to a complete basis.", "thermal_terms": "An ideal gas at 1 bar, of rigid rotors with PBE0-D3(BJ)'s unscaled harmonic vibrations. The entropy of modes under about 100 cm⁻¹ is damped by Grimme's formula. Only one conformer counts, so entropies and free energies of floppy molecules are rough. All the methods share these terms, and the spin–orbit shift.", "charges_and_bond_orders": "Intrinsic charges and spin populations come from the DFT code's own form of intrinsic atomic orbitals, and bond orders are Wiberg–Mayer indices in similar orbitals.", "spin_orbit_coupling": "Its shift is that of self-consistent two-component PBE0, in a triple-zeta basis with spin–orbit core potentials on heavy atoms. A light degenerate radical has its first-order lowering instead, and a free F, Cl or Br atom has its hydride's shift plus that lowering (an atom's from the DFT code's built-in PBE atom)."}, "check_against_measurements": "This reaction counts as unchecked, as the check had too few cases like it. On 30 measured transition metals' bond enthalpies (nearly all to F, Cl or methyl, and none of them to Zr or Hf), ωB97M-V is off by a mean of 18 kJ/mol (4.8%), and passes the marks that were set beforehand.", "check_of_the_search": "Of 139 random reactions that were searched again, with 2.5 times the effort and other random starts, 0 of 263 species and 2 of 32 saddles came out over 4 kJ/mol lower. The largest fall in a barrier was 41 kJ/mol (13%). The reaction enthalpies moved by a mean of 0.1 kJ/mol (0.04%). That leaves out 1 whose repeat hadn't ended.", "products_less_reactants": {"enthalpy_at_298_K_kJ_per_mol": {"ωB97M-V": 488.4, "PBE0-D3(BJ)": 470.9, "r²SCAN-D4": 467.7, "ωB97M(2)": 493.5, "CCSD(T)": 498.9}, "agreement": "The 5 values agree on its sign. They span 31 kJ/mol, or 6% of ωB97M-V's.", "its_parts_kJ_per_mol": {"ωB97M-V electronic energy": 503.6, "spin–orbit shift": -0.9, "PBE0-D3(BJ) zero-point energy": -15.9, "heating to 298 K": 1.5}, "PBE0-D3(BJ)_entropy_at_298_K_J_per_mol_K": 179, "ωB97M-V_Gibbs_energy_at_1_bar_kJ_per_mol": {"298 K": 435, "500 K": 396, "700 K": 357}, "D3(BJ)_dispersion's_part_of_PBE0's_value_kJ_per_mol": 7.7}, "the_broken_bond_in_PBE0-D3(BJ)": {"ligand": "OMe", "distances_Å": {"Zr–O": 1.92}, "bond_order": 0.99, "relaxed_force_constant_N_per_m": 380, "ligand's_intrinsic_charge_e": -0.38, "ligand's_Bader_charge_e": -0.65, "electronic_energy_to_part_the_unrelaxed_fragments_kJ_per_mol": 510, "their_relaxation_afterwards_kJ_per_mol": {"the rest": -20, "the ligand": -4}}, "ceilings_on_the_rate": {"method": "A rough ceiling, as no path was searched: the equilibrium constant, times the rate at which the two products would rejoin if every collision of hard spheres 5 Å across did so, and at most kT/h. A barrier to rejoining, a change of spin or the need to line up makes the real rate lower, perhaps by powers of ten. It's the forward rate alone, in the high-pressure limit, so a small molecule at a reactor's pressure can be far slower, and a surface far faster. The rates aren't checked against measurements, and an error of 10 kJ/mol changes one 8-fold at 300 °C. The methods share their entropies, whose error can be tenfold too, and isn't in the spread.", "200 °C": {"log10_of_the_rate_per_s": {"ωB97M-V": -34.4, "PBE0-D3(BJ)": -32.5, "r²SCAN-D4": -32.2, "ωB97M(2)": -35.0, "CCSD(T)": -35.6}, "spread_across_methods_in_powers_of_ten": 3.4, "in_ωB97M-V": {"set_by": "the products' parting", "ΔH_kJ_per_mol": 487, "log10_of_the_prefactor_of_exp(−ΔH/RT)_per_s": 19.4}}, "300 °C": {"log10_of_the_rate_per_s": {"ωB97M-V": -25.0, "PBE0-D3(BJ)": -23.4, "r²SCAN-D4": -23.1, "ωB97M(2)": -25.4, "CCSD(T)": -25.9}, "spread_across_methods_in_powers_of_ten": 2.8, "in_ωB97M-V": {"set_by": "the products' parting", "ΔH_kJ_per_mol": 486, "log10_of_the_prefactor_of_exp(−ΔH/RT)_per_s": 19.4}}, "400 °C": {"log10_of_the_rate_per_s": {"ωB97M-V": -18.3, "PBE0-D3(BJ)": -17.0, "r²SCAN-D4": -16.7, "ωB97M(2)": -18.7, "CCSD(T)": -19.2}, "spread_across_methods_in_powers_of_ten": 2.4, "in_ωB97M-V": {"set_by": "the products' parting", "ΔH_kJ_per_mol": 485, "log10_of_the_prefactor_of_exp(−ΔH/RT)_per_s": 19.3}}}, "species": [{"species": "ZrMe(OMe)3", "name": "trimethoxo(methyl)zirconium", "formula": "C4H12O3Zr", "spin": "singlet", "starts_relaxed": {"by the learned potential": 32, "by DFT, until clearly higher": 1}, "in_PBE0-D3(BJ)": {"bonds_to_the_centre": [{"ligand": "Me", "count": 1, "distances_Å": {"Zr–C": 2.242}, "bond_order": 0.84, "relaxed_force_constant_N_per_m": 176, "ligand's_intrinsic_charge_e": -0.42}, {"ligand": "OMe", "count": 3, "distances_Å": {"Zr–O": 1.92}, "bond_order": 0.99, "relaxed_force_constant_N_per_m": 380, "ligand's_intrinsic_charge_e": -0.38}], "angles_degrees": {"C–Zr–O": [106], "O–Zr–O": [113]}, "centre's_charge_e": {"intrinsic": 1.56, "Bader": 2.53}, "dipole_moment_D": 1.97, "highest_filled_level_eV": -6.93, "orbital_gap_eV": 6.59, "zero_point_energy_kJ_per_mol": 415.6, "entropy_at_298_K_J_per_mol_K": 506, "strongest_harmonic_infrared_bands_[cm⁻¹,km/mol]": [[562, 238], [1209, 1367], [1254, 157], [3007, 358], [3075, 215]], "atoms_Å": "Zr 0.000 0.000 0.000; C -1.779 -0.377 1.312; H -1.483 -0.516 2.357; H -2.484 0.461 1.277; H -2.320 -1.277 1.000; C -1.061 0.376 -3.104; O -0.699 0.205 -1.776; H -2.150 0.333 -3.211; H -0.626 -0.407 -3.733; H -0.721 1.347 -3.480; C 1.485 2.755 1.053; O 0.808 1.604 0.677; H 1.019 3.200 1.937; H 1.470 3.498 0.249; H 2.530 2.533 1.295; C 2.017 -2.605 0.232; O 1.120 -1.547 0.191; H 1.705 -3.340 0.980; H 2.073 -3.109 -0.738; H 3.021 -2.256 0.496"}}, {"species": "ZrMe(OMe)2", "name": "dimethoxo(methyl)zirconium", "formula": "C3H9O2Zr", "spin": "doublet", "⟨S²⟩_in_ωB97M-V": 0.751, "starts_relaxed": {"by the learned potential": 32, "by DFT, until clearly higher": 1}, "in_PBE0-D3(BJ)": {"bonds_to_the_centre": [{"ligand": "Me", "count": 1, "distances_Å": {"Zr–C": 2.236}, "bond_order": 0.81, "relaxed_force_constant_N_per_m": 163, "ligand's_intrinsic_charge_e": -0.45}, {"ligand": "OMe", "count": 2, "distances_Å": {"Zr–O": 1.916}, "bond_order": 1.03, "relaxed_force_constant_N_per_m": 374, "ligand's_intrinsic_charge_e": -0.37}], "angles_degrees": {"C–Zr–O": [115], "O–Zr–O": [126]}, "centre's_charge_e": {"intrinsic": 1.18, "Bader": 1.95}, "centre's_intrinsic_spin_population": 1.04, "dipole_moment_D": 1.82, "highest_filled_level_eV": -4.51, "orbital_gap_eV": 3.27, "zero_point_energy_kJ_per_mol": 304.2, "entropy_at_298_K_J_per_mol_K": 452, "strongest_harmonic_infrared_bands_[cm⁻¹,km/mol]": [[510, 85], [557, 119], [1200, 690], [1231, 247], [3012, 220]], "atoms_Å": "Zr 0.000 0.000 0.000; C -1.138 -0.771 1.764; H -0.393 -0.904 2.566; H -1.899 -0.083 2.145; H -1.610 -1.745 1.603; C 0.708 -2.127 -2.415; O 0.440 -1.321 -1.315; H -0.221 -2.521 -2.838; H 1.336 -2.974 -2.122; H 1.232 -1.566 -3.196; C -0.257 3.210 -0.702; O -0.137 1.889 -0.287; H 0.083 3.888 0.086; H -1.301 3.447 -0.931; H 0.343 3.397 -1.599"}}, {"species": "OMe", "name": "methoxyl radical", "formula": "CH3O", "smiles": "C[O]", "spin": "doublet", "⟨S²⟩_in_ωB97M-V": 0.754}], "run_times": ["search over shapes, conformers and spins, with the learned potential OrbMol-v2, 3 runs (5 to 20 atoms): 16 to 120 s each on 4 vCPUs (AMD EPYC).", "PBE0-D3(BJ) relaxations and vibrations, in the DFT code, 2 runs (15 to 20 atoms): 177 to 288 s each on 8 vCPUs (AMD EPYC).", "single points in four functionals, with PBE0's charges and bond orders, in the DFT code, 2 runs (15 to 20 atoms): 113 to 161 s each on 8 vCPUs (AMD EPYC).", "PBE0-D3(BJ) relaxations and vibrations, in the DFT code (5 atoms): 26 s on 4 vCPUs (AMD EPYC).", "single points in four functionals, with PBE0's charges and bond orders, in the DFT code (5 atoms): 17 s on 4 vCPUs (AMD EPYC).", "PBE0 single points without and with spin–orbit coupling, in the DFT code (20 atoms): 18 s on 8 vCPUs (AMD EPYC).", "CCSD(T) in a triple-zeta basis, and MP2 in a quadruple-zeta one, in the DFT code (20 atoms): 387 s on 32 vCPUs (AMD EPYC).", "PBE0 single points without and with spin–orbit coupling, in the DFT code, 2 runs (5 to 15 atoms): 7 to 144 s each on 4 vCPUs (AMD EPYC).", "CCSD(T) in a triple-zeta basis, and MP2 in a quadruple-zeta one, in the DFT code (15 atoms): 913 s on 16 vCPUs (AMD EPYC).", "CCSD(T) in a triple-zeta basis, and MP2 in a quadruple-zeta one, in the DFT code (5 atoms): 16 s on 4 vCPUs (AMD EPYC).", "PBE0-D3(BJ) single points of the two unrelaxed fragments, in the DFT code (15 atoms): 28 s on 4 vCPUs (AMD EPYC)."]}